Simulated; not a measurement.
{"formula": "K3TlBi2S6", "space_group": "C2/m", "property": "band gap", "method": {"name": "HSE06, without phonons or spin–orbit coupling, but for the values that name the coupling", "program": "dft", "known_error": "In our tests on 150 semiconductors to which it gave 1 to 4 eV, HSE06 missed the measured gap by 0.3 eV on average, and was up to about 1 eV too narrow in ionic ones."}, "notes": ["HSE06's band edges were sought on its k-mesh, at points where the ground state's bands lie at or near their edges, and where its own levels pointed to a narrower gap. So a place that symmetry doesn't fix is usually taken from those bands, and is only rough.", "The change that spin–orbit coupling makes to the gap is from HSE06 made self-consistent with it.", "In our tests on 16 gaps under 4 eV, HSE06 with the coupling was 0.2 eV narrower than measured on average, and it can be 1 eV narrower in an ionic crystal.", "Coordinates of k are in the reciprocal axes of the conventional cell."], "structure": {"cell": {"a": 7.053, "b": 12.215, "c": 7.692, "beta": 107.82}, "sites": [["K", "2a", 0, 0, 0], ["K", "4g", 0, 0.3311, 0], ["Tl", "2d", 0, 0.5, 0.5], ["Bi", "4h", 0, 0.1663, 0.5], ["S", "4i", 0.2458, 0, 0.7111], ["S", "8j", 0.2325, 0.3376, 0.7103]], "relaxed_in": "r²SCAN+rVV10", "starting_structure": "a calculated one from the Alexandria database"}, "values": {"band_gap_eV": 1.88, "gap_type": "indirect", "valence_top_at": "near k = (0.39, 0.39, −0.19)", "conduction_bottom_at": "near k = (0.63, 0, −0.57)", "least_direct_gap_eV": 2.08, "least_direct_gap_at": "Γ", "band_gap_with_spin_orbit_eV": 1.82, "least_direct_gap_with_spin_orbit_eV": 2.06}, "ground_state": {"method": "r²SCAN+rVV10", "program": "dft", "energy_above_hull_meV_per_atom": 23, "band_gap_eV": 1.39, "band_gap_with_spin_orbit_eV": 1.35, "magnetic_order": "none"}, "run_times": {"this_property": ["HSE06 single point with band energies, 2 runs (12 atoms): 22 s (18 k-points, bands at 2 k-points) and 65 s (48 k-points, bands at 6 k-points) on 16 vCPUs (Intel Xeon).", "HSE06+SOC single point with band energies (12 atoms, 18 k-points, bands at 2 k-points): 1.7 min on 16 vCPUs (Intel Xeon).", "Together these used 51 vCPU-minutes."]}}